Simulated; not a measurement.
{"formula": "CaZn2N2", "space_group": "P-3m1", "property": "electric field gradients and quadrupole couplings", "method": {"name": "r²SCAN", "program": "dft", "known_error": "In our tests on 74 crystals, 83 quadrupole couplings of various elements lay typically 10% from the measured ones, and within 25% four times in five, though small ones can be far off."}, "notes": ["The gradients are for atoms at rest. Vzz is the tensor's principal value of largest size. A coupling is the size of eQVzz/h, for the isotope's tabulated quadrupole moment Q (Stone, IAEA, INDC(NDS)-0833, 2021).", "The remaining notes are on the crystal's structure and ground state.", "The gap in r²SCAN is typically 20 to 30% too narrow, by our tests."], "values": {"sites": {"Ca": {"Vzz_1e21_V_per_m2": -1.02, "asymmetry": 0.0, "isotope": "43Ca", "quadrupole_coupling_size_MHz": 1.0, "highest_NQR_line_MHz": 0.215}, "Zn": {"Vzz_1e21_V_per_m2": 4.64, "asymmetry": 0.0, "isotope": "67Zn", "quadrupole_coupling_size_MHz": 13.7, "highest_NQR_line_MHz": 4.1}, "N": {"Vzz_1e21_V_per_m2": -0.048, "asymmetry": 0.0, "Vzz_axis": "along c (towards a neighbouring Zn)", "isotope": "14N", "quadrupole_coupling_size_MHz": 0.024, "highest_NQR_line_MHz": 0.018}}}, "structure": {"cell": {"a": 3.44, "c": 5.977}, "sites": [["Ca", "1a", 0, 0, 0], ["Zn", "2d", "1/3", "2/3", 0.3617], ["N", "2d", "1/3", "2/3", 0.7387]], "relaxed_in": "r²SCAN", "starting_structure": "a calculated one from the Materials Project"}, "ground_state": {"method": "r²SCAN", "program": "dft", "energy_above_hull_meV_per_atom": 0, "magnetic_order": "none"}, "notes_on_the_results": {"notes": ["By Löwdin's projections, N's p orbital along the axis of Vzz holds 1.56 electrons, and the two across it 1.56 each on average. These counts move charge from anions to cations, so they compare only between sites with like neighbours, and to about 0.03 electron. In our tests an imbalance of under 0.2 electron followed the gradient poorly."]}, "run_times": {"this_property": ["r²SCAN single point with electric field gradients (5 atoms, 847 k-points): 5 s on 4 vCPUs (AMD EPYC).", "r²SCAN single point (5 atoms, 847 k-points): 4 s on 4 vCPUs (AMD EPYC).", "Together these used 36 vCPU-seconds."]}}